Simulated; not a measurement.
{"material": "PbHfO₃/La₀.₅Y₀.₅ScO₃ on PrScO₃(001)", "family": "junctions of perovskite oxides", "design": {"substrate": "PrScO3", "face": "001", "first": "PbHfO3", "second": "La0.5Y0.5ScO3"}, "junction": "PbHfO₃/La₀.₅Y₀.₅ScO₃ on PrScO₃(001)", "structure": "perovskite", "substrate": "PrScO₃", "face": "(001)", "method": {"program": "dft", "version": "0.2.0 for most permittivities and relaxations of superlattices", "settings": "PAW at 520 eV. Each layer is relaxed in r²SCAN as a strained bulk crystal. Its band edges are those of a dielectric-dependent hybrid, which is PBE0 with its share of exact exchange set once to the inverse of the layer's electronic permittivity in r²SCAN. r²SCAN adds the shifts from a finer k-mesh and from spin–orbit coupling. The potentials at the atoms of an r²SCAN superlattice line up the two layers, whose middles are held while the interfaces relax, and the barriers are the mean of its two interfaces'."}, "check_against_measurements": {"summary": "The barrier for holes was compared with five measured junctions (Schafranek et al., 2011; Treske et al., 2015; Baniecki et al., 2017; Kim et al., 2019; Hoffmann et al., 2026), which are too few for a verdict. Two of the five are photoemission values that their authors think 0.3 and 0.4 eV too small, and two more junctions were left out since laboratories disagree. Its mean error was 0.58 eV in a value, more than the measured values' mean size of 0.34 eV, and 0.43 eV in a change between two junctions, which beats predicting no change (0.73 eV) only through one of the five. Two barriers calculated as 1.1 eV were measured as 0.16 and 0.30 eV, and one calculated as −0.54 eV as 0.15 eV. HSE06, which hadn't been chosen beforehand, did better on the same five, with 0.37 eV in a value and 0.16 eV in a change. The barrier for electrons did worse than predicting no change, with a mean error of 1.2 eV on six junctions, whose values were derived from valence offsets and gaps, or from tunnelling fits that their authors call underestimates (Kim et al., 2017 and 2019; Cho et al., 2021). Alloys and the gaps are unchecked.", "properties": {"barrier for holes": {"bar": "missed, with too few cases, an error in a change of 0.43 eV, against a bar of 0.35 and 0.73 for predicting no change, and an error in a value of 0.58 eV, against a bar of 0.17", "least_change_taken_as_resolved": "0.75 eV"}}, "failed": {"barrier for electrons": "an error in a change of 0.83 eV, against a bar of 0.13 and 0.27 for predicting no change"}}, "warnings": "An alloy is one small ordered cell, the interfaces are undoped, and the atoms don't vibrate. Whether a layer could be grown, or would relax its strain, separate or take another structure, is untested. Each bulk layer keeps a centre of inversion, so a ferroelectric is calculated unpolarised. The superlattice's free planes can polarise. In five junctions with a titanate, barring their moves in the plane changed the r²SCAN line-up by up to 0.05 eV. Relaxed in the DFT code's r²SCAN, eleven alloys' lattice constants lay from 0.1% below to 0.8% above the interpolated ones, so an alloy's strains can be out by that much. Two B cations in equal amounts are in rock-salt order, whose gap may be far from a random alloy's. The layers share an AO plane at one interface and a BO₂ plane at the other, and the barriers are the mean of the two. Those planes leave no charge even where the cations' valences differ, so any electron gas is left out.", "definitions": "The barrier for electrons is the second layer's conduction edge less the first's, and that for holes is the first's valence edge less the second's. Of the four methods, the last is the result, and the only one that the check against measurements speaks of. The substrate only sets the lattice in the plane. Strain is positive under tension, against a lattice that in an alloy is interpolated linearly between calculated ones.", "barriers_from_the_first_layer_into_the_second_eV": {"r²SCAN": {"electrons": 1.08, "holes": 0.33}, "HSE06": {"electrons": 1.542, "holes": 0.59}, "dielectric-dependent hybrid": {"electrons": 1.648, "holes": 0.795}, "that hybrid with spin–orbit coupling": {"electrons": 2.023, "holes": 0.779}}, "calculated_alignment": "straddling (type I)", "layers": [{"material": "PbHfO₃", "is_an_ordered_model_of_an_alloy": false, "strains_along_the_cell_vectors_in_the_plane_percent": [-1.82, -1.82], "principal_strains_in_the_plane_percent": [-1.82, -1.82], "strain_along_the_growth_percent": 1.6, "mean_bonds_A": {"Hf–O": 2.079}, "mean_B_O_B_angles_degrees": {"in the plane": 156.3, "across the plane": 162.6}, "electronic_permittivity_r2scan": 5.79, "share_of_exact_exchange": 0.173, "orbitals_of_the_edges_r2scan": {"valence": {"O 2p": 0.755, "Pb 6s": 0.237}, "conduction": {"O 2s": 0.151, "O 2p": 0.083, "Hf 5s": 0.01, "Hf 6s": 0.006, "Hf 5d": 0.049, "Pb 6p": 0.699}}, "gap_eV": {"r²SCAN": 3.073, "HSE06": 3.633, "dielectric-dependent hybrid": 3.789, "that hybrid with spin–orbit coupling": 3.424}, "structure_before_relaxing_A": {"symbols": ["O", "O", "O", "O", "O", "O", "O", "O", "O", "O", "O", "O", "Hf", "Hf", "Hf", "Hf", "Pb", "Pb", "Pb", "Pb"], "cell": [[5.708, 0.0, 0.0], [0.0, 5.708, 0.0], [0.0, 0.0, 8.313274]], "positions": [[1.2843, 1.5697, -0.207838], [4.1383, 1.2843, 0.207838], [1.5697, 4.4237, -0.207838], [4.4237, 4.1383, 0.207838], [0.285392, 0.0, 2.078319], [2.568608, 2.854, 2.078319], [1.2843, 1.5697, 4.364475], [4.1383, 1.2843, 3.948799], [1.5697, 4.4237, 4.364475], [4.4237, 4.1383, 3.948799], [-0.285392, 0.0, 6.234956], [3.139392, 2.854, 6.234956], [0.0, 0.0, 0.0], [2.854, 2.854, 0.0], [0.0, 0.0, 4.156637], [2.854, 2.854, 4.156637], [2.854, 0.0, 2.078319], [0.0, 2.854, 2.078319], [2.854, 0.0, 6.234956], [0.0, 2.854, 6.234956]]}, "structure_after_relaxing_A": {"symbols": ["O", "O", "O", "O", "O", "O", "O", "O", "O", "O", "O", "O", "Hf", "Hf", "Hf", "Hf", "Pb", "Pb", "Pb", "Pb"], "cell": [[5.708, 0.0, 0.0], [0.0, 5.708, 0.0], [0.0, 0.0, 8.353467]], "positions": [[1.172421, 1.680335, 8.130644], [4.026421, 1.173665, 0.222823], [1.681579, 4.534335, 8.130644], [4.535579, 4.027665, 0.222823], [0.316611, 0.039615, 2.088367], [2.537389, 2.893615, 2.088367], [1.172421, 1.680335, 4.399557], [4.026421, 1.173665, 3.95391], [1.681579, 4.534335, 4.399557], [4.535579, 4.027665, 3.95391], [5.391389, -0.039615, 6.2651], [3.170611, 2.814385, 6.2651], [0.0, 0.0, -0.0], [2.854, 2.854, -0.0], [0.0, 0.0, 4.176734], [2.854, 2.854, 4.176734], [2.844418, -0.08499, 2.088367], [0.009582, 2.76901, 2.088367], [2.863582, 0.08499, 6.2651], [-0.009582, 2.93899, 6.2651]]}}, {"material": "La₀.₅Y₀.₅ScO₃", "is_an_ordered_model_of_an_alloy": true, "strains_along_the_cell_vectors_in_the_plane_percent": [0.97, 0.97], "principal_strains_in_the_plane_percent": [0.97, 0.97], "strain_along_the_growth_percent": -0.55, "mean_bonds_A": {"Sc–O": 2.113}, "mean_B_O_B_angles_degrees": {"in the plane": 145.3, "across the plane": 141.2}, "electronic_permittivity_r2scan": 4.5, "share_of_exact_exchange": 0.222, "orbitals_of_the_edges_r2scan": {"valence": {"O 2p": 0.982, "La 5d": 0.007}, "conduction": {"O 2p": 0.037, "Sc 3d": 0.689, "La 5d": 0.094, "La 4f": 0.154, "Y 4d": 0.025}}, "gap_eV": {"r²SCAN": 4.483, "HSE06": 5.766, "dielectric-dependent hybrid": 6.232, "that hybrid with spin–orbit coupling": 6.226}, "structure_before_relaxing_A": {"symbols": ["O", "O", "O", "O", "O", "O", "O", "O", "O", "O", "O", "O", "Sc", "Sc", "Sc", "Sc", "La", "Y", "La", "Y"], "cell": [[5.708, 0.0, 0.0], [0.0, 5.708, 0.0], [0.0, 0.0, 7.948689]], "positions": [[1.2843, 1.5697, -0.198706], [4.1383, 1.2843, 0.198706], [1.5697, 4.4237, -0.198706], [4.4237, 4.1383, 0.198706], [0.285416, 0.0, 1.987172], [2.568584, 2.854, 1.987172], [1.2843, 1.5697, 4.17305], [4.1383, 1.2843, 3.775638], [1.5697, 4.4237, 4.17305], [4.4237, 4.1383, 3.775638], [-0.285416, 0.0, 5.961516], [3.139416, 2.854, 5.961516], [0.0, 0.0, 0.0], [2.854, 2.854, 0.0], [0.0, 0.0, 3.974344], [2.854, 2.854, 3.974344], [2.854, 0.0, 1.987172], [0.0, 2.854, 1.987172], [2.854, 0.0, 5.961516], [0.0, 2.854, 5.961516]]}, "structure_after_relaxing_A": {"symbols": ["O", "O", "O", "O", "O", "O", "O", "O", "O", "O", "O", "O", "Sc", "Sc", "Sc", "Sc", "La", "Y", "La", "Y"], "cell": [[5.708, 0.0, 0.0], [0.0, 5.708, 0.0], [0.0, 0.0, 7.951164]], "positions": [[1.112569, 1.752326, 7.44262], [4.002316, 1.145019, 0.424841], [1.705684, 4.562981, 7.526322], [4.595431, 3.955674, 0.508543], [0.570919, 0.334506, 1.987791], [2.134118, 3.026715, 1.987791], [1.112569, 1.752326, 4.484125], [4.002316, 1.145019, 3.550741], [1.705684, 4.562981, 4.400423], [4.595431, 3.955674, 3.467038], [5.137081, -0.334506, 5.963373], [3.573882, 2.681285, 5.963373], [0.0, -0.0, -0.0], [2.854, 2.854, -0.0], [0.0, -0.0, 3.975582], [2.854, 2.854, 3.975582], [2.898934, -0.26762, 1.987791], [-0.077762, 2.563715, 1.987791], [2.809066, 0.26762, 5.963373], [0.077762, 3.144285, 5.963373]]}}], "superlattice": {"thicknesses_A": {"La₀.₅Y₀.₅ScO₃": 21.9, "PbHfO₃": 27.1}, "atoms_held": [1, 3, 6, 8, 11, 14, 17, 20, 23, 26, 29, 31, 34, 36, 39, 42, 45, 48, 51, 53, 56, 59, 63, 66, 70, 73, 76, 79, 82, 85, 89, 92, 95, 98, 102, 105, 108, 111, 115, 118], "structure_before_relaxing_A": {"symbols": ["O", "O", "O", "O", "O", "O", "O", "O", "O", "O", "O", "O", "O", "O", "O", "O", "O", "O", "O", "O", "O", "O", "O", "O", "O", "O", "O", "O", "O", "O", "O", "O", "O", "Sc", "Sc", "Sc", "Sc", "Sc", "Sc", "Sc", "Sc", "Sc", "Sc", "Sc", "La", "La", "La", "Y", "Y", "Y", "La", "La", "Y", "Y", "Y", "O", "O", "O", "O", "O", "O", "O", "O", "O", "O", "O", "O", "O", "O", "O", "O", "O", "O", "O", "O", "O", "O", "O", "O", "O", "O", "O", "O", "O", "O", "O", "O", "O", "O", "O", "O", "O", "O", "O", "Hf", "Hf", "Hf", "Hf", "Hf", "Hf", "Hf", "Hf", "Hf", "Hf", "Hf", "Hf", "Hf", "Pb", "Pb", "Pb", "Pb", "Pb", "Pb", "Pb", "Pb", "Pb", "Pb", "Pb", "Pb", "Pb"], "cell": [[5.708, 0.0, 0.0], [0.0, 5.708, 0.0], [0.0, 0.0, 49.014469]], "positions": [[1.112569, 1.752326, 48.505925], [1.112569, 1.752326, 7.44262], [1.112569, 1.752326, 15.393784], [4.002316, 1.145019, 8.376005], [4.002316, 1.145019, 16.327169], [1.705684, 4.562981, 48.589627], [1.705684, 4.562981, 7.526322], [1.705684, 4.562981, 15.477486], [4.595431, 3.955674, 8.459707], [4.595431, 3.955674, 16.410871], [0.570919, 0.334506, 1.987791], [0.570919, 0.334506, 9.938955], [0.570919, 0.334506, 17.890119], [2.134118, 3.026715, 1.987791], [2.134118, 3.026715, 9.938955], [2.134118, 3.026715, 17.890119], [1.112569, 1.752326, 4.484125], [1.112569, 1.752326, 12.435289], [1.112569, 1.752326, 20.386453], [4.002316, 1.145019, 3.550741], [4.002316, 1.145019, 11.501905], [4.002316, 1.145019, 19.453069], [1.705684, 4.562981, 4.400423], [1.705684, 4.562981, 12.351587], [1.705684, 4.562981, 20.302751], [4.595431, 3.955674, 3.467038], [4.595431, 3.955674, 11.418202], [4.595431, 3.955674, 19.369366], [5.137081, 5.373494, 5.963373], [5.137081, 5.373494, 13.914537], [3.573882, 2.681285, 5.963373], [3.573882, 2.681285, 13.914537], [3.573882, 2.681285, 21.865701], [0.0, 0.0, 0.0], [0.0, 0.0, 7.951164], [0.0, 0.0, 15.902328], [2.854, 2.854, 7.951164], [2.854, 2.854, 15.902328], [0.0, 0.0, 3.975582], [0.0, 0.0, 11.926746], [0.0, 0.0, 19.87791], [2.854, 2.854, 3.975582], [2.854, 2.854, 11.926746], [2.854, 2.854, 19.87791], [2.898934, 5.44038, 1.987791], [2.898934, 5.44038, 9.938955], [2.898934, 5.44038, 17.890119], [5.630238, 2.563715, 1.987791], [5.630238, 2.563715, 9.938955], [5.630238, 2.563715, 17.890119], [2.809066, 0.26762, 5.963373], [2.809066, 0.26762, 13.914537], [0.077762, 3.144285, 5.963373], [0.077762, 3.144285, 13.914537], [0.077762, 3.144285, 21.865701], [1.172421, 1.680335, 23.731245], [1.172421, 1.680335, 32.084712], [1.172421, 1.680335, 40.438179], [4.026421, 1.173665, 24.176891], [4.026421, 1.173665, 32.530358], [4.026421, 1.173665, 40.883825], [4.026421, 1.173665, 0.222823], [1.681579, 4.534335, 23.731245], [1.681579, 4.534335, 32.084712], [1.681579, 4.534335, 40.438179], [4.535579, 4.027665, 24.176891], [4.535579, 4.027665, 32.530358], [4.535579, 4.027665, 40.883825], [4.535579, 4.027665, 0.222823], [0.316611, 0.039615, 26.042435], [0.316611, 0.039615, 34.395902], [0.316611, 0.039615, 42.749369], [2.537389, 2.893615, 26.042435], [2.537389, 2.893615, 34.395902], [2.537389, 2.893615, 42.749369], [1.172421, 1.680335, 28.353625], [1.172421, 1.680335, 36.707092], [1.172421, 1.680335, 45.060559], [4.026421, 1.173665, 27.907978], [4.026421, 1.173665, 36.261445], [4.026421, 1.173665, 44.614912], [1.681579, 4.534335, 28.353625], [1.681579, 4.534335, 36.707092], [1.681579, 4.534335, 45.060559], [4.535579, 4.027665, 27.907978], [4.535579, 4.027665, 36.261445], [4.535579, 4.027665, 44.614912], [5.391389, 5.668385, 21.865701], [5.391389, 5.668385, 30.219168], [5.391389, 5.668385, 38.572635], [5.391389, 5.668385, 46.926102], [3.170611, 2.814385, 30.219168], [3.170611, 2.814385, 38.572635], [3.170611, 2.814385, 46.926102], [0.0, 0.0, 23.954068], [0.0, 0.0, 32.307535], [0.0, 0.0, 40.661002], [2.854, 2.854, 23.954068], [2.854, 2.854, 32.307535], [2.854, 2.854, 40.661002], [2.854, 2.854, -0.0], [0.0, 0.0, 28.130802], [0.0, 0.0, 36.484269], [0.0, 0.0, 44.837736], [2.854, 2.854, 28.130802], [2.854, 2.854, 36.484269], [2.854, 2.854, 44.837736], [2.844418, 5.62301, 26.042435], [2.844418, 5.62301, 34.395902], [2.844418, 5.62301, 42.749369], [0.009582, 2.76901, 26.042435], [0.009582, 2.76901, 34.395902], [0.009582, 2.76901, 42.749369], [2.863582, 0.08499, 21.865701], [2.863582, 0.08499, 30.219168], [2.863582, 0.08499, 38.572635], [2.863582, 0.08499, 46.926102], [5.698418, 2.93899, 30.219168], [5.698418, 2.93899, 38.572635], [5.698418, 2.93899, 46.926102]]}, "structure_after_relaxing_A": {"symbols": ["O", "O", "O", "O", "O", "O", "O", "O", "O", "O", "O", "O", "O", "O", "O", "O", "O", "O", "O", "O", "O", "O", "O", "O", "O", "O", "O", "O", "O", "O", "O", "O", "O", "Sc", "Sc", "Sc", "Sc", "Sc", "Sc", "Sc", "Sc", "Sc", "Sc", "Sc", "La", "La", "La", "Y", "Y", "Y", "La", "La", "Y", "Y", "Y", "O", "O", "O", "O", "O", "O", "O", "O", "O", "O", "O", "O", "O", "O", "O", "O", "O", "O", "O", "O", "O", "O", "O", "O", "O", "O", "O", "O", "O", "O", "O", "O", "O", "O", "O", "O", "O", "O", "O", "Hf", "Hf", "Hf", "Hf", "Hf", "Hf", "Hf", "Hf", "Hf", "Hf", "Hf", "Hf", "Hf", "Pb", "Pb", "Pb", "Pb", "Pb", "Pb", "Pb", "Pb", "Pb", "Pb", "Pb", "Pb", "Pb"], "cell": [[5.708, 0.0, 0.0], [0.0, 5.708, 0.0], [0.0, 0.0, 49.014469]], "positions": [[1.098142, 1.782344, 48.816571], [1.112569, 1.752326, 7.44262], [1.112193, 1.746294, 15.386287], [4.002316, 1.145019, 8.376005], [3.979191, 1.126446, 16.315322], [1.803748, 4.651329, 48.803924], [1.705684, 4.562981, 7.526322], [1.699241, 4.559201, 15.484], [4.595431, 3.955674, 8.459707], [4.583924, 3.95728, 16.456327], [0.5371, 0.294009, 2.006551], [0.570919, 0.334506, 9.938955], [0.565037, 0.340041, 17.903033], [2.180254, 3.012124, 1.995003], [2.134118, 3.026715, 9.938955], [2.133811, 3.027271, 17.906906], [1.124802, 1.753393, 4.474312], [1.112569, 1.752326, 12.435289], [1.009807, 1.826752, 20.333048], [4.014867, 1.15313, 3.567834], [4.002316, 1.145019, 11.501905], [4.015977, 1.203373, 19.404806], [1.726488, 4.571237, 4.391758], [1.705684, 4.562981, 12.351587], [1.621974, 4.516905, 20.291625], [4.61016, 3.947254, 3.470563], [4.595431, 3.955674, 11.418202], [4.561233, 3.987194, 19.462884], [5.13909, 5.36679, 5.967466], [5.137081, 5.373494, 13.914537], [3.580278, 2.682985, 5.969855], [3.573882, 2.681285, 13.914537], [3.515303, 2.842067, 21.93821], [0.022174, -0.046771, -0.012032], [0.0, 0.0, 7.951164], [-0.005303, 0.007048, 15.911402], [2.854, 2.854, 7.951164], [2.84746, 2.847744, 15.913346], [-0.0008, -0.011035, 3.983424], [0.0, 0.0, 11.926746], [-0.01675, 0.044766, 19.888313], [2.880203, 2.864576, 3.994614], [2.854, 2.854, 11.926746], [2.814609, 2.821842, 19.904045], [2.885098, 5.477235, 2.005798], [2.898934, 5.44038, 9.938955], [2.89262, 5.431829, 17.897286], [5.641598, 2.526741, 1.973316], [5.630238, 2.563715, 9.938955], [5.618664, 2.58076, 17.96065], [2.811665, 0.269548, 5.969873], [2.809066, 0.26762, 13.914537], [0.083605, 3.139166, 5.962713], [0.077762, 3.144285, 13.914537], [0.046355, 3.207432, 21.803222], [1.076541, 1.762548, 23.467851], [1.172421, 1.680335, 32.084712], [1.162112, 1.688697, 40.434314], [3.986381, 1.187245, 24.267317], [4.026421, 1.173665, 32.530358], [4.02521, 1.179381, 40.880255], [4.081195, 1.279845, 0.472326], [1.536652, 4.440499, 23.535814], [1.681579, 4.534335, 32.084712], [1.683414, 4.542338, 40.433257], [4.476361, 4.079131, 24.251534], [4.535579, 4.027665, 32.530358], [4.528223, 4.031966, 40.87805], [4.51947, 4.025967, 0.514488], [0.349155, 0.00633, 26.016016], [0.316611, 0.039615, 34.395902], [0.323702, 0.072714, 42.741667], [2.49733, 2.884724, 26.016208], [2.537389, 2.893615, 34.395902], [2.515993, 2.912753, 42.739849], [1.182433, 1.672647, 28.366704], [1.172421, 1.680335, 36.707092], [1.176697, 1.680679, 45.03668], [4.030778, 1.185926, 27.882139], [4.026421, 1.173665, 36.261445], [4.06494, 1.231527, 44.565543], [1.663481, 4.524765, 28.363434], [1.681579, 4.534335, 36.707092], [1.674056, 4.543214, 45.041647], [4.514524, 4.052812, 27.864935], [4.535579, 4.027665, 36.261445], [4.47851, 4.080662, 44.581578], [5.241493, 5.44631, 21.934199], [5.38405, 5.660732, 30.209338], [5.391389, 5.668385, 38.572635], [5.399671, 5.853031, 46.911641], [3.177042, 2.817707, 30.208474], [3.170611, 2.814385, 38.572635], [3.119017, 2.913551, 46.930825], [-0.03776, 0.072298, 23.928422], [0.0, 0.0, 32.307535], [-0.003667, -0.004208, 40.662515], [2.857637, 2.868257, 23.90242], [2.854, 2.854, 32.307535], [2.849507, 2.853498, 40.657883], [2.824247, 2.838244, -0.019988], [0.013078, 0.01943, 28.112373], [0.0, 0.0, 36.484269], [-0.021881, -0.027749, 44.840557], [2.83646, 2.859713, 28.105208], [2.854, 2.854, 36.484269], [2.853443, 2.839213, 44.817059], [2.892894, 5.642811, 26.077018], [2.844418, 5.62301, 34.395902], [2.835348, 5.597018, 42.742112], [-0.032104, 2.879419, 26.018194], [0.009582, 2.76901, 34.395902], [0.001112, 2.719015, 42.742214], [2.786246, 0.119835, 21.832708], [2.865686, 0.091482, 30.222212], [2.863582, 0.08499, 38.572635], [2.810332, -0.076943, 46.884893], [5.693378, 2.955, 30.223241], [5.698418, 2.93899, 38.572635], [5.721023, 2.668011, 46.918787]]}}, "run_times": ["r²SCAN relaxation of a strained layer in the DFT code, 4 runs (20 atoms): 52 to 95 s each on 16 vCPUs (Intel Xeon).", "r²SCAN bands and permittivity of a strained layer in the DFT code, 2 runs (20 atoms): 119 to 160 s each on 16 vCPUs (Intel Xeon).", "r²SCAN, HSE06, dielectric-dependent hybrid and spin–orbit levels of a strained layer in the DFT code, 2 runs (20 atoms): 146 to 220 s each on 16 vCPUs (AMD EPYC).", "r²SCAN relaxation of the superlattice (120 atoms): 398 s on 16 vCPUs (AMD EPYC)."]}